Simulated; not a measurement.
{"material": "amorphous La₀.₇Lu₀.₃O₁.₀₉N₀.₂₇ on GaN", "family": "amorphous insulators on GaN and silicon carbide", "design": {"channel": "GaN", "host": "La", "guest": "Lu", "share": 0.3, "nitrogen": 0.2}, "what": "one periodic stack of amorphous La₀.₇Lu₀.₃O₁.₀₉N₀.₂₇ and GaN(0001), with two interfaces", "formula": "Ga120La30Lu13H18N133O54", "method": "Quenched from the melt with the learned potential PET-MAD, and partly relaxed in r²SCAN with the channel's inner planes held. The barriers use this stack's line-up, HSE06 edges for the channel, and dielectric-dependent PBE0 edges for the vibrating glass. The channel is two mirrored halves, whose backs are capped with hydrogen and face each other across a gap.", "check_against_measurements": {"summary": "Barriers for holes were compared with 18 photoemission values from three groups, mostly of simple oxides on GaN. A change of insulator within one group's values was 0.63 eV off, against 1.03 eV for predicting no change, but among the metal oxides alone it was hardly better than predicting no change. Barriers for electrons failed the same check (1.6 eV off, no better than no change), and oxynitrides, the interface's own dipole and the other properties are unchecked.", "properties": {"barrier for holes": {"bar": "missed, with an error in a change of 0.63 eV, where 0.5 was allowed and predicting no change gives 1.03", "least_change_taken_as_resolved": "0.65 eV"}}, "failed": {"barrier for electrons": "an error in a change of 1.63 eV, against a bar of 0.50 and 1.60 for predicting no change"}}, "known_limit": "Against 12 measured cases on GaN and SiC, ten of this method's conduction edges were within about 0.8 eV, as often high as low. MgO's was about 3 eV too low, and that of an oxide of Al and Ti 1.5 eV too high. So a change in the barrier for electrons between insulators was no better than predicting none.", "caveats": ["By our own rule, a cell is partly crystallised if its cations' strongest Bragg peak is over half a perfect crystal's. Glassy ones have 0.15 to 0.4 of it, and some lie between.", "The hybrid's gaps of these glasses can miss those of real films by about 2 eV either way. Silica's is 9.9 eV against a measured 8.9 (Afanas'ev and Stesmans, 2000), and MgO's barriers on GaN are 2.3 eV for holes and 0.1 for electrons, against a measured 1.2 and 2.8 (Supardan and colleagues, 2019)."], "against_photoemission": "This very pair wasn't compared. In the check's La₂O₃ on GaN, the barrier for holes is 0.97 eV below one group's measured value. Nitrogen moves the valence edge, and this design may miss by another amount.", "quench_ps": 13.8, "partly_crystallised": false, "strongest_bragg_peak_of_the_cations": 0.422, "barriers_ev": {"electrons": 0.532, "holes": -0.189}, "r2scan_gap_at_one_k_point_ev": 1.659, "largest_force_left_ev_angstrom": 0.127, "structure_from_learned_potential": {"lattice_angstrom": [[9.567, 5.524, 0.0], [-9.567, 5.524, 0.0], [0.0, 0.0, 49.16]], "sites_fractional": [["Ga", 0.0171, 0.5231, 0.5707], ["Ga", 0.1473, 0.8192, 0.568], ["Ga", 0.0053, 0.0159, 0.5715], ["Ga", 0.171, 0.3627, 0.5706], ["Ga", 0.3185, 0.6489, 0.569], ["Ga", 0.3384, 0.1652, 0.5711], ["Ga", 0.4945, 0.4958, 0.5744], ["Ga", 0.6731, 0.8315, 0.5731], ["Ga", 0.4858, 0.9832, 0.5703], ["Ga", 0.6731, 0.3443, 0.571], ["Ga", 0.8612, 0.6749, 0.5716], ["Ga", 0.8302, 0.1701, 0.5701], ["N", 0.174, 0.6744, 0.5536], ["N", 0.3233, 0.9915, 0.558], ["N", 0.1752, 0.1844, 0.5602], ["N", 0.3444, 0.5021, 0.5549], ["N", 0.4981, 0.8217, 0.5595], ["N", 0.5024, 0.3344, 0.5587], ["N", 0.6762, 0.6633, 0.5616], ["N", 0.8318, 0.0032, 0.5586], ["N", 0.656, 0.1627, 0.5598], ["N", 0.8388, 0.5012, 0.5567], ["N", 0.0002, 0.8508, 0.5558], ["N", 0.9942, 0.3374, 0.5576], ["Ga", 0.1673, 0.667, 0.5156], ["Ga", 0.3318, 0.9988, 0.5179], ["Ga", 0.1682, 0.1696, 0.5189], ["Ga", 0.3352, 0.4998, 0.5167], ["Ga", 0.4998, 0.8308, 0.5185], ["Ga", 0.5004, 0.3344, 0.5186], ["Ga", 0.6677, 0.6652, 0.5197], ["Ga", 0.8331, 0.9998, 0.5184], ["Ga", 0.6652, 0.1667, 0.5185], ["Ga", 0.834, 0.5, 0.5176], ["Ga", 0.9993, 0.8354, 0.5169], ["Ga", 0.9993, 0.3339, 0.5179], ["N", 0.0, 0.5, 0.5049], ["N", 0.1667, 0.8333, 0.5049], ["N", 0.0, 0.0, 0.5049], ["N", 0.1667, 0.3333, 0.5049], ["N", 0.3333, 0.6667, 0.5049], ["N", 0.3333, 0.1667, 0.5049], ["N", 0.5, 0.5, 0.5049], ["N", 0.6667, 0.8333, 0.5049], ["N", 0.5, 0.0, 0.5049], ["N", 0.6667, 0.3333, 0.5049], ["N", 0.8333, 0.6667, 0.5049], ["N", 0.8333, 0.1667, 0.5049], ["Ga", 0.0, 0.5, 0.4651], ["Ga", 0.1667, 0.8333, 0.4651], ["Ga", 0.0, 0.0, 0.4651], ["Ga", 0.1667, 0.3333, 0.4651], ["Ga", 0.3333, 0.6667, 0.4651], ["Ga", 0.3333, 0.1667, 0.4651], ["Ga", 0.5, 0.5, 0.4651], ["Ga", 0.6667, 0.8333, 0.4651], ["Ga", 0.5, 0.0, 0.4651], ["Ga", 0.6667, 0.3333, 0.4651], ["Ga", 0.8333, 0.6667, 0.4651], ["Ga", 0.8333, 0.1667, 0.4651], ["N", 0.1667, 0.6667, 0.4521], ["N", 0.3333, 1.0, 0.4521], ["N", 0.1667, 0.1667, 0.4521], ["N", 0.3333, 0.5, 0.4521], ["N", 0.5, 0.8333, 0.4521], ["N", 0.5, 0.3333, 0.4521], ["N", 0.6667, 0.6667, 0.4521], ["N", 0.8333, 1.0, 0.4521], ["N", 0.6667, 0.1667, 0.4521], ["N", 0.8333, 0.5, 0.4521], ["N", 0.0, 0.8333, 0.4521], ["N", 1.0, 0.3333, 0.4521], ["Ga", 0.1667, 0.6667, 0.4122], ["Ga", 0.3333, 1.0, 0.4122], ["Ga", 0.1667, 0.1667, 0.4122], ["Ga", 0.3333, 0.5, 0.4122], ["Ga", 0.5, 0.8333, 0.4122], ["Ga", 0.5, 0.3333, 0.4122], ["Ga", 0.6667, 0.6667, 0.4122], ["Ga", 0.8333, 1.0, 0.4122], ["Ga", 0.6667, 0.1667, 0.4122], ["Ga", 0.8333, 0.5, 0.4122], ["Ga", 0.0, 0.8333, 0.4122], ["Ga", 1.0, 0.3333, 0.4122], ["N", 0.0, 0.5, 0.3992], ["N", 0.1667, 0.8333, 0.3992], ["N", 0.0, 0.0, 0.3992], ["N", 0.1667, 0.3333, 0.3992], ["N", 0.3333, 0.6667, 0.3992], ["N", 0.3333, 0.1667, 0.3992], ["N", 0.5, 0.5, 0.3992], ["N", 0.6667, 0.8333, 0.3992], ["N", 0.5, 0.0, 0.3992], ["N", 0.6667, 0.3333, 0.3992], ["N", 0.8333, 0.6667, 0.3992], ["N", 0.8333, 0.1667, 0.3992], ["Ga", 0.0, 0.5, 0.3594], ["Ga", 0.1667, 0.8333, 0.3594], ["Ga", 0.0, 0.0, 0.3594], ["Ga", 0.1667, 0.3333, 0.3594], ["Ga", 0.3333, 0.6667, 0.3594], ["Ga", 0.3333, 0.1667, 0.3594], ["Ga", 0.5, 0.5, 0.3594], ["Ga", 0.6667, 0.8333, 0.3594], ["Ga", 0.5, 0.0, 0.3594], ["Ga", 0.6667, 0.3333, 0.3594], ["Ga", 0.8333, 0.6667, 0.3594], ["Ga", 0.8333, 0.1667, 0.3594], ["N", 0.1667, 0.6667, 0.3464], ["N", 0.3333, 1.0, 0.3464], ["N", 0.1667, 0.1667, 0.3464], ["N", 0.3333, 0.5, 0.3464], ["N", 0.5, 0.8333, 0.3464], ["N", 0.5, 0.3333, 0.3464], ["N", 0.6667, 0.6667, 0.3464], ["N", 0.8333, 1.0, 0.3464], ["N", 0.6667, 0.1667, 0.3464], ["N", 0.8333, 0.5, 0.3464], ["N", 0.0, 0.8333, 0.3464], ["N", 1.0, 0.3333, 0.3464], ["H", 0.3333, 1.0, 0.3256], ["H", 0.1667, 0.1667, 0.3256], ["H", 0.3333, 0.5, 0.3256], ["H", 0.5, 0.8333, 0.3256], ["H", 0.6667, 0.6667, 0.3256], ["H", 0.6667, 0.1667, 0.3256], ["H", 0.8333, 0.5, 0.3256], ["H", 0.0, 0.8333, 0.3256], ["H", 1.0, 0.3333, 0.3256], ["Ga", 0.976, 0.4791, 0.996], ["Ga", 0.1678, 0.8361, 0.9979], ["Ga", 0.011, 0.007, 0.9986], ["Ga", 0.1744, 0.3373, 0.9993], ["Ga", 0.3541, 0.6653, 0.9987], ["Ga", 0.3587, 0.1782, 0.0003], ["Ga", 0.5062, 0.5208, 0.0005], ["Ga", 0.6608, 0.8244, 0.0045], ["Ga", 0.4923, 0.9893, 0.0023], ["Ga", 0.6871, 0.3457, 0.999], ["Ga", 0.8385, 0.6717, 0.0009], ["Ga", 0.8233, 0.1511, 0.9965], ["N", 0.1688, 0.6592, 0.006], ["N", 0.3317, 0.9996, 0.0136], ["N", 0.1805, 0.172, 0.0114], ["N", 0.3329, 0.4972, 0.015], ["N", 0.5008, 0.8319, 0.0161], ["N", 0.5177, 0.3529, 0.0118], ["N", 0.675, 0.6691, 0.0155], ["N", 0.8364, 0.9943, 0.0126], ["N", 0.6629, 0.1633, 0.0118], ["N", 0.8417, 0.511, 0.0153], ["N", 0.0058, 0.8388, 0.0125], ["N", 0.996, 0.3228, 0.0102], ["Ga", 0.1664, 0.665, 0.0509], ["Ga", 0.3324, 0.9998, 0.0531], ["Ga", 0.1688, 0.1676, 0.052], ["Ga", 0.333, 0.4993, 0.0537], ["Ga", 0.4996, 0.8331, 0.0547], ["Ga", 0.5032, 0.3368, 0.0523], ["Ga", 0.6679, 0.666, 0.0543], ["Ga", 0.8348, 0.0004, 0.0527], ["Ga", 0.6668, 0.1666, 0.0522], ["Ga", 0.8344, 0.5014, 0.0537], ["Ga", 0.0008, 0.8344, 0.0524], ["Ga", 0.9993, 0.332, 0.0513], ["N", 0.0, 0.5, 0.0659], ["N", 0.1667, 0.8333, 0.0659], ["N", 0.0, 0.0, 0.0659], ["N", 0.1667, 0.3333, 0.0659], ["N", 0.3333, 0.6667, 0.0659], ["N", 0.3333, 0.1667, 0.0659], ["N", 0.5, 0.5, 0.0659], ["N", 0.6667, 0.8333, 0.0659], ["N", 0.5, 0.0, 0.0659], ["N", 0.6667, 0.3333, 0.0659], ["N", 0.8333, 0.6667, 0.0659], ["N", 0.8333, 0.1667, 0.0659], ["Ga", 0.0, 0.5, 0.1057], ["Ga", 0.1667, 0.8333, 0.1057], ["Ga", 0.0, 0.0, 0.1057], ["Ga", 0.1667, 0.3333, 0.1057], ["Ga", 0.3333, 0.6667, 0.1057], ["Ga", 0.3333, 0.1667, 0.1057], ["Ga", 0.5, 0.5, 0.1057], ["Ga", 0.6667, 0.8333, 0.1057], ["Ga", 0.5, 0.0, 0.1057], ["Ga", 0.6667, 0.3333, 0.1057], ["Ga", 0.8333, 0.6667, 0.1057], ["Ga", 0.8333, 0.1667, 0.1057], ["N", 0.1667, 0.6667, 0.1187], ["N", 0.3333, 1.0, 0.1187], ["N", 0.1667, 0.1667, 0.1187], ["N", 0.3333, 0.5, 0.1187], ["N", 0.5, 0.8333, 0.1187], ["N", 0.5, 0.3333, 0.1187], ["N", 0.6667, 0.6667, 0.1187], ["N", 0.8333, 1.0, 0.1187], ["N", 0.6667, 0.1667, 0.1187], ["N", 0.8333, 0.5, 0.1187], ["N", 0.0, 0.8333, 0.1187], ["N", 1.0, 0.3333, 0.1187], ["Ga", 0.1667, 0.6667, 0.1585], ["Ga", 0.3333, 1.0, 0.1585], ["Ga", 0.1667, 0.1667, 0.1585], ["Ga", 0.3333, 0.5, 0.1585], ["Ga", 0.5, 0.8333, 0.1585], ["Ga", 0.5, 0.3333, 0.1585], ["Ga", 0.6667, 0.6667, 0.1585], ["Ga", 0.8333, 1.0, 0.1585], ["Ga", 0.6667, 0.1667, 0.1585], ["Ga", 0.8333, 0.5, 0.1585], ["Ga", 0.0, 0.8333, 0.1585], ["Ga", 1.0, 0.3333, 0.1585], ["N", 0.0, 0.5, 0.1715], ["N", 0.1667, 0.8333, 0.1715], ["N", 0.0, 0.0, 0.1715], ["N", 0.1667, 0.3333, 0.1715], ["N", 0.3333, 0.6667, 0.1715], ["N", 0.3333, 0.1667, 0.1715], ["N", 0.5, 0.5, 0.1715], ["N", 0.6667, 0.8333, 0.1715], ["N", 0.5, 0.0, 0.1715], ["N", 0.6667, 0.3333, 0.1715], ["N", 0.8333, 0.6667, 0.1715], ["N", 0.8333, 0.1667, 0.1715], ["Ga", 0.0, 0.5, 0.2113], ["Ga", 0.1667, 0.8333, 0.2113], ["Ga", 0.0, 0.0, 0.2113], ["Ga", 0.1667, 0.3333, 0.2113], ["Ga", 0.3333, 0.6667, 0.2113], ["Ga", 0.3333, 0.1667, 0.2113], ["Ga", 0.5, 0.5, 0.2113], ["Ga", 0.6667, 0.8333, 0.2113], ["Ga", 0.5, 0.0, 0.2113], ["Ga", 0.6667, 0.3333, 0.2113], ["Ga", 0.8333, 0.6667, 0.2113], ["Ga", 0.8333, 0.1667, 0.2113], ["N", 0.1667, 0.6667, 0.2243], ["N", 0.3333, 1.0, 0.2243], ["N", 0.1667, 0.1667, 0.2243], ["N", 0.3333, 0.5, 0.2243], ["N", 0.5, 0.8333, 0.2243], ["N", 0.5, 0.3333, 0.2243], ["N", 0.6667, 0.6667, 0.2243], ["N", 0.8333, 1.0, 0.2243], ["N", 0.6667, 0.1667, 0.2243], ["N", 0.8333, 0.5, 0.2243], ["N", 0.0, 0.8333, 0.2243], ["N", 1.0, 0.3333, 0.2243], ["H", 0.3333, 1.0, 0.2451], ["H", 0.1667, 0.1667, 0.2451], ["H", 0.3333, 0.5, 0.2451], ["H", 0.5, 0.8333, 0.2451], ["H", 0.6667, 0.6667, 0.2451], ["H", 0.6667, 0.1667, 0.2451], ["H", 0.8333, 0.5, 0.2451], ["H", 0.0, 0.8333, 0.2451], ["H", 1.0, 0.3333, 0.2451], ["O", 0.8182, 0.7893, 0.7996], ["O", 0.2057, 0.367, 0.9617], ["O", 0.9583, 0.2933, 0.7659], ["La", 0.0039, 0.3216, 0.6975], ["O", 0.2931, 0.7649, 0.762], ["O", 0.0237, 0.0522, 0.609], ["O", 0.1888, 0.2712, 0.7506], ["N", 0.7823, 0.0776, 0.9595], ["N", 0.9365, 0.0318, 0.7079], ["O", 0.6971, 0.9238, 0.7568], ["Lu", 0.7971, 0.2731, 0.8722], ["La", 0.8558, 0.5422, 0.6995], ["O", 0.255, 0.7504, 0.8597], ["O", 0.6984, 0.3691, 0.6098], ["La", 0.4864, 0.3614, 0.8781], ["Lu", 0.9748, 0.3203, 0.8109], ["La", 0.3483, 0.2022, 0.7589], ["La", 0.2839, 0.7332, 0.8115], ["O", 0.3073, 0.7885, 0.6536], ["Lu", 0.0324, 0.9009, 0.8129], ["O", 0.3441, 0.1364, 0.6089], ["O", 0.1861, 0.4867, 0.8045], ["La", 0.6802, 0.8603, 0.7078], ["N", 0.5001, 0.6627, 0.9707], ["La", 0.8535, 0.037, 0.639], ["La", 0.9938, 0.4382, 0.6296], ["O", 0.6705, 0.098, 0.8472], ["O", 0.7929, 0.3436, 0.8001], ["O", 0.5941, 0.5428, 0.9087], ["La", 0.4888, 0.9207, 0.8746], ["O", 0.0028, 0.6961, 0.9119], ["O", 0.9552, 0.4373, 0.847], ["La", 0.0658, 0.7439, 0.7555], ["O", 0.1587, 0.861, 0.9602], ["O", 0.9075, 0.7573, 0.8566], ["La", 0.6724, 0.5596, 0.6312], ["O", 0.6714, 0.1029, 0.6587], ["O", 0.8187, 0.5557, 0.7513], ["N", 0.0209, 0.5197, 0.6727], ["La", 0.266, 0.0984, 0.9349], ["O", 0.5893, 0.6298, 0.7253], ["La", 0.7948, 0.511, 0.9305], ["O", 0.1108, 0.8267, 0.709], ["La", 0.6918, 0.9057, 0.8164], ["O", 0.0385, 0.264, 0.6506], ["Lu", 0.511, 0.9393, 0.7583], ["Lu", 0.1426, 0.0316, 0.6986], ["La", 0.237, 0.7012, 0.6967], ["O", 0.6448, 0.4569, 0.6725], ["O", 0.6566, 0.3392, 0.85], ["Lu", 0.9636, 0.8447, 0.9365], ["O", 0.7868, 0.8373, 0.9171], ["O", 0.0814, 0.9919, 0.9017], ["La", 0.5624, 0.1531, 0.6988], ["O", 0.4595, 0.9292, 0.9662], ["O", 0.3163, 0.9502, 0.905], ["La", 0.1716, 0.4925, 0.8742], ["O", 0.5705, 0.159, 0.7579], ["O", 0.8239, 0.6789, 0.9633], ["O", 0.6788, 0.2912, 0.9059], ["N", 0.2803, 0.3689, 0.8552], ["O", 0.4614, 0.9536, 0.6083], ["La", 0.6208, 0.1483, 0.9456], ["La", 0.221, 0.9026, 0.6291], ["La", 0.9995, 0.2124, 0.9368], ["O", 0.6027, 0.5534, 0.8483], ["Lu", 0.1207, 0.8461, 0.8776], ["O", 0.2588, 0.4962, 0.7051], ["O", 0.0383, 0.0349, 0.9602], ["O", 0.5696, 0.6957, 0.6666], ["Lu", 0.6546, 0.8616, 0.9441], ["O", 0.3025, 0.5925, 0.9143], ["La", 0.2048, 0.4834, 0.7557], ["O", 0.0612, 0.7273, 0.8047], ["La", 0.8208, 0.55, 0.8297], ["O", 0.1182, 0.9868, 0.7729], ["La", 0.6494, 0.62, 0.7699], ["N", 0.189, 0.5148, 0.5986], ["O", 0.4939, 0.6815, 0.8004], ["La", 0.5704, 0.1904, 0.8131], ["N", 0.7857, 0.3131, 0.7112], ["Lu", 0.3886, 0.492, 0.9356], ["O", 0.6185, 0.8201, 0.8595], ["O", 0.5042, 0.922, 0.714], ["La", 0.4525, 0.7202, 0.6304], ["La", 0.0898, 0.1464, 0.8644], ["O", 0.6822, 0.8345, 0.6115], ["O", 0.9524, 0.1112, 0.8179], ["La", 0.4526, 0.4618, 0.6959], ["Lu", 0.7153, 0.7222, 0.8789], ["O", 0.4982, 0.9503, 0.8033], ["O", 0.1762, 0.0461, 0.6568], ["N", 0.4611, 0.4839, 0.6135], ["N", 0.0155, 0.6901, 0.5987], ["Lu", 0.7965, 0.3458, 0.7553], ["O", 0.8175, 0.179, 0.6085], ["N", 0.3638, 0.2059, 0.7101], ["O", 0.1803, 0.0032, 0.8448], ["N", 0.8191, 0.3813, 0.9669], ["La", 0.2886, 0.7788, 0.9365], ["La", 0.9621, 0.0784, 0.7575], ["Lu", 0.6212, 0.1539, 0.6219], ["O", 0.313, 0.2978, 0.9133], ["O", 0.4443, 0.1975, 0.9655], ["O", 0.0571, 0.5446, 0.7332], ["Lu", 0.4229, 0.4871, 0.8209], ["La", 0.2319, 0.2437, 0.6287], ["N", 0.9836, 0.2662, 0.8906], ["O", 0.5512, 0.9209, 0.9171], ["N", 0.4953, 0.3919, 0.79]]}, "structure_after_r2scan": {"lattice_angstrom": [[9.567, 5.524, 0.0], [-9.567, 5.524, 0.0], [0.0, 0.0, 49.16]], "sites_fractional": [["Ga", 0.019, 0.5078, 0.5688], ["Ga", 0.1458, 0.8213, 0.569], ["Ga", 0.0029, 0.0157, 0.571], ["Ga", 0.167, 0.3563, 0.5694], ["Ga", 0.3142, 0.6473, 0.569], ["Ga", 0.3354, 0.1642, 0.5718], ["Ga", 0.4911, 0.4952, 0.5741], ["Ga", 0.672, 0.8297, 0.5738], ["Ga", 0.487, 0.9862, 0.5708], ["Ga", 0.6727, 0.3432, 0.5724], ["Ga", 0.8646, 0.6781, 0.573], ["Ga", 0.8258, 0.1656, 0.5709], ["N", 0.1694, 0.6745, 0.5539], ["N", 0.3233, 0.9919, 0.5584], ["N", 0.1741, 0.1825, 0.5593], ["N", 0.3407, 0.5014, 0.5548], ["N", 0.496, 0.8211, 0.5602], ["N", 0.5018, 0.3336, 0.5593], ["N", 0.6756, 0.6617, 0.5619], ["N", 0.8282, 0.0006, 0.5585], ["N", 0.6558, 0.1634, 0.5594], ["N", 0.8429, 0.5019, 0.5584], ["N", 0.9994, 0.8511, 0.5554], ["N", 0.99, 0.3269, 0.5561], ["Ga", 0.1673, 0.6679, 0.5158], ["Ga", 0.3315, 0.9987, 0.5183], ["Ga", 0.1681, 0.1692, 0.5187], ["Ga", 0.3351, 0.5, 0.5166], ["Ga", 0.4998, 0.8308, 0.519], ["Ga", 0.5003, 0.334, 0.5191], ["Ga", 0.6682, 0.6653, 0.5201], ["Ga", 0.8326, 0.9996, 0.5185], ["Ga", 0.6652, 0.1669, 0.5188], ["Ga", 0.8342, 0.5003, 0.5184], ["Ga", 0.9992, 0.8353, 0.517], ["Ga", 0.9984, 0.3319, 0.5171], ["N", 0.0, 0.5, 0.5049], ["N", 0.1667, 0.8333, 0.5049], ["N", 0.0, 0.0, 0.5049], ["N", 0.1667, 0.3333, 0.5049], ["N", 0.3333, 0.6667, 0.5049], ["N", 0.3333, 0.1667, 0.5049], ["N", 0.5, 0.5, 0.5049], ["N", 0.6667, 0.8333, 0.5049], ["N", 0.5, 0.0, 0.5049], ["N", 0.6667, 0.3333, 0.5049], ["N", 0.8333, 0.6667, 0.5049], ["N", 0.8333, 0.1667, 0.5049], ["Ga", 0.0, 0.5, 0.4651], ["Ga", 0.1667, 0.8333, 0.4651], ["Ga", 0.0, 0.0, 0.4651], ["Ga", 0.1667, 0.3333, 0.4651], ["Ga", 0.3333, 0.6667, 0.4651], ["Ga", 0.3333, 0.1667, 0.4651], ["Ga", 0.5, 0.5, 0.4651], ["Ga", 0.6667, 0.8333, 0.4651], ["Ga", 0.5, 0.0, 0.4651], ["Ga", 0.6667, 0.3333, 0.4651], ["Ga", 0.8333, 0.6667, 0.4651], ["Ga", 0.8333, 0.1667, 0.4651], ["N", 0.1667, 0.6667, 0.4521], ["N", 0.3333, 1.0, 0.4521], ["N", 0.1667, 0.1667, 0.4521], ["N", 0.3333, 0.5, 0.4521], ["N", 0.5, 0.8333, 0.4521], ["N", 0.5, 0.3333, 0.4521], ["N", 0.6667, 0.6667, 0.4521], ["N", 0.8333, 1.0, 0.4521], ["N", 0.6667, 0.1667, 0.4521], ["N", 0.8333, 0.5, 0.4521], ["N", 0.0, 0.8333, 0.4521], ["N", 1.0, 0.3333, 0.4521], ["Ga", 0.1667, 0.6667, 0.4122], ["Ga", 0.3333, 1.0, 0.4122], ["Ga", 0.1667, 0.1667, 0.4122], ["Ga", 0.3333, 0.5, 0.4122], ["Ga", 0.5, 0.8333, 0.4122], ["Ga", 0.5, 0.3333, 0.4122], ["Ga", 0.6667, 0.6667, 0.4122], ["Ga", 0.8333, 1.0, 0.4122], ["Ga", 0.6667, 0.1667, 0.4122], ["Ga", 0.8333, 0.5, 0.4122], ["Ga", 0.0, 0.8333, 0.4122], ["Ga", 1.0, 0.3333, 0.4122], ["N", 0.0, 0.5, 0.3992], ["N", 0.1667, 0.8333, 0.3992], ["N", 0.0, 0.0, 0.3992], ["N", 0.1667, 0.3333, 0.3992], ["N", 0.3333, 0.6667, 0.3992], ["N", 0.3333, 0.1667, 0.3992], ["N", 0.5, 0.5, 0.3992], ["N", 0.6667, 0.8333, 0.3992], ["N", 0.5, 0.0, 0.3992], ["N", 0.6667, 0.3333, 0.3992], ["N", 0.8333, 0.6667, 0.3992], ["N", 0.8333, 0.1667, 0.3992], ["Ga", 0.0, 0.5, 0.3594], ["Ga", 0.1667, 0.8333, 0.3594], ["Ga", 0.0, 0.0, 0.3594], ["Ga", 0.1667, 0.3333, 0.3594], ["Ga", 0.3333, 0.6667, 0.3594], ["Ga", 0.3333, 0.1667, 0.3594], ["Ga", 0.5, 0.5, 0.3594], ["Ga", 0.6667, 0.8333, 0.3594], ["Ga", 0.5, 0.0, 0.3594], ["Ga", 0.6667, 0.3333, 0.3594], ["Ga", 0.8333, 0.6667, 0.3594], ["Ga", 0.8333, 0.1667, 0.3594], ["N", 0.1667, 0.6667, 0.3464], ["N", 0.3333, 1.0, 0.3464], ["N", 0.1667, 0.1667, 0.3464], ["N", 0.3333, 0.5, 0.3464], ["N", 0.5, 0.8333, 0.3464], ["N", 0.5, 0.3333, 0.3464], ["N", 0.6667, 0.6667, 0.3464], ["N", 0.8333, 1.0, 0.3464], ["N", 0.6667, 0.1667, 0.3464], ["N", 0.8333, 0.5, 0.3464], ["N", 0.0, 0.8333, 0.3464], ["N", 1.0, 0.3333, 0.3464], ["H", 0.3333, 1.0, 0.3256], ["H", 0.1667, 0.1667, 0.3256], ["H", 0.3333, 0.5, 0.3256], ["H", 0.5, 0.8333, 0.3256], ["H", 0.6667, 0.6667, 0.3256], ["H", 0.6667, 0.1667, 0.3256], ["H", 0.8333, 0.5, 0.3256], ["H", 0.0, 0.8333, 0.3256], ["H", 1.0, 0.3333, 0.3256], ["Ga", 0.9743, 0.4786, 0.9958], ["Ga", 0.1643, 0.8368, 0.998], ["Ga", 0.0059, 0.0052, 0.9993], ["Ga", 0.1711, 0.3335, 0.9996], ["Ga", 0.351, 0.6637, 0.9979], ["Ga", 0.3553, 0.1763, 0.0004], ["Ga", 0.5019, 0.5203, 0.9995], ["Ga", 0.6619, 0.8268, 0.0046], ["Ga", 0.4875, 0.9851, 0.0015], ["Ga", 0.6851, 0.3439, 0.9986], ["Ga", 0.8341, 0.6681, 0.0011], ["Ga", 0.815, 0.1463, 0.9967], ["N", 0.1664, 0.6596, 0.0061], ["N", 0.3298, 0.9985, 0.0137], ["N", 0.1779, 0.1689, 0.0119], ["N", 0.329, 0.4952, 0.0149], ["N", 0.4991, 0.8301, 0.0158], ["N", 0.5154, 0.3517, 0.0114], ["N", 0.671, 0.6677, 0.0151], ["N", 0.8348, 0.9952, 0.0134], ["N", 0.6574, 0.1611, 0.0118], ["N", 0.839, 0.5079, 0.0152], ["N", 0.0009, 0.8362, 0.0128], ["N", 0.992, 0.3205, 0.01], ["Ga", 0.1662, 0.6647, 0.0505], ["Ga", 0.3323, 0.9996, 0.0529], ["Ga", 0.1686, 0.1672, 0.0521], ["Ga", 0.3327, 0.4993, 0.0534], ["Ga", 0.4991, 0.8329, 0.0544], ["Ga", 0.5033, 0.3373, 0.0519], ["Ga", 0.6673, 0.6658, 0.054], ["Ga", 0.8346, 0.0005, 0.0529], ["Ga", 0.6657, 0.1661, 0.052], ["Ga", 0.8342, 0.5011, 0.0536], ["Ga", 0.0002, 0.834, 0.0524], ["Ga", 0.9987, 0.3316, 0.0511], ["N", 0.0, 0.5, 0.0659], ["N", 0.1667, 0.8333, 0.0659], ["N", 0.0, 0.0, 0.0659], ["N", 0.1667, 0.3333, 0.0659], ["N", 0.3333, 0.6667, 0.0659], ["N", 0.3333, 0.1667, 0.0659], ["N", 0.5, 0.5, 0.0659], ["N", 0.6667, 0.8333, 0.0659], ["N", 0.5, 0.0, 0.0659], ["N", 0.6667, 0.3333, 0.0659], ["N", 0.8333, 0.6667, 0.0659], ["N", 0.8333, 0.1667, 0.0659], ["Ga", 0.0, 0.5, 0.1057], ["Ga", 0.1667, 0.8333, 0.1057], ["Ga", 0.0, 0.0, 0.1057], ["Ga", 0.1667, 0.3333, 0.1057], ["Ga", 0.3333, 0.6667, 0.1057], ["Ga", 0.3333, 0.1667, 0.1057], ["Ga", 0.5, 0.5, 0.1057], ["Ga", 0.6667, 0.8333, 0.1057], ["Ga", 0.5, 0.0, 0.1057], ["Ga", 0.6667, 0.3333, 0.1057], ["Ga", 0.8333, 0.6667, 0.1057], ["Ga", 0.8333, 0.1667, 0.1057], ["N", 0.1667, 0.6667, 0.1187], ["N", 0.3333, 1.0, 0.1187], ["N", 0.1667, 0.1667, 0.1187], ["N", 0.3333, 0.5, 0.1187], ["N", 0.5, 0.8333, 0.1187], ["N", 0.5, 0.3333, 0.1187], ["N", 0.6667, 0.6667, 0.1187], ["N", 0.8333, 1.0, 0.1187], ["N", 0.6667, 0.1667, 0.1187], ["N", 0.8333, 0.5, 0.1187], ["N", 0.0, 0.8333, 0.1187], ["N", 1.0, 0.3333, 0.1187], ["Ga", 0.1667, 0.6667, 0.1585], ["Ga", 0.3333, 1.0, 0.1585], ["Ga", 0.1667, 0.1667, 0.1585], ["Ga", 0.3333, 0.5, 0.1585], ["Ga", 0.5, 0.8333, 0.1585], ["Ga", 0.5, 0.3333, 0.1585], ["Ga", 0.6667, 0.6667, 0.1585], ["Ga", 0.8333, 1.0, 0.1585], ["Ga", 0.6667, 0.1667, 0.1585], ["Ga", 0.8333, 0.5, 0.1585], ["Ga", 0.0, 0.8333, 0.1585], ["Ga", 1.0, 0.3333, 0.1585], ["N", 0.0, 0.5, 0.1715], ["N", 0.1667, 0.8333, 0.1715], ["N", 0.0, 0.0, 0.1715], ["N", 0.1667, 0.3333, 0.1715], ["N", 0.3333, 0.6667, 0.1715], ["N", 0.3333, 0.1667, 0.1715], ["N", 0.5, 0.5, 0.1715], ["N", 0.6667, 0.8333, 0.1715], ["N", 0.5, 0.0, 0.1715], ["N", 0.6667, 0.3333, 0.1715], ["N", 0.8333, 0.6667, 0.1715], ["N", 0.8333, 0.1667, 0.1715], ["Ga", 0.0, 0.5, 0.2113], ["Ga", 0.1667, 0.8333, 0.2113], ["Ga", 0.0, 0.0, 0.2113], ["Ga", 0.1667, 0.3333, 0.2113], ["Ga", 0.3333, 0.6667, 0.2113], ["Ga", 0.3333, 0.1667, 0.2113], ["Ga", 0.5, 0.5, 0.2113], ["Ga", 0.6667, 0.8333, 0.2113], ["Ga", 0.5, 0.0, 0.2113], ["Ga", 0.6667, 0.3333, 0.2113], ["Ga", 0.8333, 0.6667, 0.2113], ["Ga", 0.8333, 0.1667, 0.2113], ["N", 0.1667, 0.6667, 0.2243], ["N", 0.3333, 1.0, 0.2243], ["N", 0.1667, 0.1667, 0.2243], ["N", 0.3333, 0.5, 0.2243], ["N", 0.5, 0.8333, 0.2243], ["N", 0.5, 0.3333, 0.2243], ["N", 0.6667, 0.6667, 0.2243], ["N", 0.8333, 1.0, 0.2243], ["N", 0.6667, 0.1667, 0.2243], ["N", 0.8333, 0.5, 0.2243], ["N", 0.0, 0.8333, 0.2243], ["N", 1.0, 0.3333, 0.2243], ["H", 0.3333, 1.0, 0.2451], ["H", 0.1667, 0.1667, 0.2451], ["H", 0.3333, 0.5, 0.2451], ["H", 0.5, 0.8333, 0.2451], ["H", 0.6667, 0.6667, 0.2451], ["H", 0.6667, 0.1667, 0.2451], ["H", 0.8333, 0.5, 0.2451], ["H", 0.0, 0.8333, 0.2451], ["H", 1.0, 0.3333, 0.2451], ["O", 0.79, 0.7725, 0.804], ["O", 0.1987, 0.35, 0.9621], ["O", 0.9428, 0.2898, 0.768], ["La", 0.9774, 0.3187, 0.6969], ["O", 0.2604, 0.7518, 0.7633], ["O", 0.0186, 0.0645, 0.6076], ["O", 0.1617, 0.2668, 0.7469], ["N", 0.7613, 0.0666, 0.9606], ["N", 0.908, 0.0287, 0.7062], ["O", 0.6711, 0.9106, 0.7581], ["Lu", 0.7803, 0.2771, 0.871], ["La", 0.8246, 0.5423, 0.6987], ["O", 0.2375, 0.7566, 0.8619], ["O", 0.696, 0.3678, 0.611], ["La", 0.459, 0.3551, 0.8766], ["Lu", 0.9506, 0.3101, 0.8122], ["La", 0.3215, 0.2001, 0.7588], ["La", 0.2459, 0.7269, 0.8131], ["O", 0.2893, 0.7874, 0.6537], ["Lu", 0.0074, 0.9212, 0.8111], ["O", 0.3247, 0.1342, 0.6095], ["O", 0.1626, 0.4807, 0.8057], ["La", 0.6514, 0.8582, 0.7059], ["N", 0.4874, 0.6532, 0.9703], ["La", 0.8567, 0.0363, 0.6411], ["La", 0.9773, 0.4451, 0.6298], ["O", 0.683, 0.1106, 0.8426], ["O", 0.7814, 0.3554, 0.799], ["O", 0.5616, 0.5314, 0.9086], ["La", 0.4726, 0.9371, 0.8728], ["O", 0.0064, 0.6994, 0.9154], ["O", 0.939, 0.4414, 0.8472], ["La", 0.0441, 0.7497, 0.7559], ["O", 0.1493, 0.8696, 0.9613], ["O", 0.868, 0.7227, 0.8645], ["La", 0.6559, 0.57, 0.6313], ["O", 0.6698, 0.082, 0.6606], ["O", 0.8025, 0.5732, 0.7509], ["N", 0.9913, 0.5182, 0.6729], ["La", 0.2423, 0.1065, 0.9359], ["O", 0.5627, 0.626, 0.7244], ["La", 0.7892, 0.5097, 0.9296], ["O", 0.0859, 0.8257, 0.7084], ["La", 0.6662, 0.8986, 0.8172], ["O", 0.0319, 0.2744, 0.651], ["Lu", 0.4787, 0.9189, 0.7603], ["Lu", 0.1156, 0.0311, 0.6991], ["La", 0.215, 0.703, 0.6967], ["O", 0.619, 0.4633, 0.672], ["O", 0.6278, 0.3301, 0.8489], ["Lu", 0.9408, 0.8425, 0.9377], ["O", 0.7562, 0.8212, 0.9192], ["O", 0.0539, 0.9855, 0.9033], ["La", 0.5335, 0.1446, 0.7044], ["O", 0.4481, 0.9188, 0.9658], ["O", 0.3015, 0.9672, 0.9045], ["La", 0.1508, 0.4935, 0.8751], ["O", 0.5233, 0.1334, 0.7576], ["O", 0.8143, 0.6664, 0.9638], ["O", 0.6612, 0.2891, 0.9054], ["N", 0.2503, 0.3655, 0.8549], ["O", 0.4667, 0.9616, 0.6087], ["La", 0.6015, 0.1442, 0.9441], ["La", 0.1932, 0.9035, 0.6307], ["La", 0.9787, 0.2196, 0.9382], ["O", 0.5709, 0.5503, 0.8481], ["Lu", 0.0939, 0.8414, 0.8784], ["O", 0.232, 0.4999, 0.7053], ["O", 0.0176, 0.0314, 0.9613], ["O", 0.5505, 0.6995, 0.6659], ["Lu", 0.6221, 0.8564, 0.944], ["O", 0.2709, 0.585, 0.917], ["La", 0.1862, 0.4816, 0.7566], ["O", 0.0383, 0.7385, 0.805], ["La", 0.7957, 0.5579, 0.8296], ["O", 0.0863, 0.9862, 0.7704], ["La", 0.626, 0.6258, 0.7694], ["N", 0.1693, 0.5068, 0.5965], ["O", 0.4668, 0.6798, 0.7989], ["La", 0.5601, 0.1942, 0.81], ["N", 0.7601, 0.3156, 0.7124], ["Lu", 0.3704, 0.4889, 0.9349], ["O", 0.5896, 0.8209, 0.8608], ["O", 0.4677, 0.9044, 0.7158], ["La", 0.4466, 0.7399, 0.6304], ["La", 0.0688, 0.1455, 0.8675], ["O", 0.682, 0.8318, 0.6121], ["O", 0.9339, 0.0903, 0.8147], ["La", 0.4238, 0.4574, 0.6957], ["Lu", 0.6784, 0.7109, 0.8806], ["O", 0.4639, 0.9425, 0.8059], ["O", 0.1322, 0.0408, 0.657], ["N", 0.4479, 0.4851, 0.6126], ["N", 0.0165, 0.721, 0.6016], ["Lu", 0.8136, 0.3794, 0.7549], ["O", 0.8109, 0.1775, 0.609], ["N", 0.3442, 0.2025, 0.7095], ["O", 0.1371, 0.9927, 0.846], ["N", 0.8171, 0.3796, 0.9659], ["La", 0.2624, 0.7843, 0.9339], ["La", 0.9326, 0.0779, 0.7563], ["Lu", 0.6221, 0.1522, 0.6254], ["O", 0.2802, 0.2939, 0.9111], ["O", 0.4309, 0.1928, 0.965], ["O", 0.0204, 0.5302, 0.737], ["Lu", 0.3897, 0.4836, 0.8199], ["La", 0.2216, 0.2518, 0.6285], ["N", 0.9603, 0.2693, 0.8921], ["O", 0.5339, 0.9282, 0.9151], ["N", 0.4655, 0.3929, 0.7887]]}, "definitions": "The barrier for holes is the channel's valence edge less the insulator's, and that for electrons is the insulator's conduction edge less the channel's. By our own rule, the glass's valence edge passes over one filled level for every 20 anions, which in oxides usually puts it 0.2 to 0.7 eV under the highest, and with nitrogen can put it further. Its conduction edge passes over up to as many empty levels that are spread over fewer than ten atoms.", "run_times": ["r²SCAN and HSE06 on the channel's crystal (4 atoms): 11 s on 16 vCPUs (Intel Xeon).", "melt, quench and vibrations of the glass with PET-MAD, 6 runs (95 atoms): 1,279 to 1,989 s each on 4 vCPUs (AMD EPYC).", "r²SCAN relaxation of the glass in the DFT code, 6 runs (95 atoms): 435 to 1,860 s each on 16 vCPUs (Intel Xeon).", "levels of the glass in the DFT code, once with HSE06 and twice with dielectric-dependent PBE0, 6 runs (95 atoms): 845 to 1,136 s each on 16 vCPUs (Intel Xeon).", "melt and quench of the insulator on the channel with PET-MAD, 10 runs (278 atoms): 510 to 1,710 s each on 16 vCPUs (AMD EPYC, Intel Xeon).", "r²SCAN relaxation of the stack in the DFT code, 10 runs (368 atoms): 792 to 2,317 s each on 16 vCPUs (Intel Xeon)."]}